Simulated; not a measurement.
{"formula": "Sr5Pt2Ag2", "space_group": "Cmce", "property": "electric field gradients and quadrupole couplings", "method": {"name": "r²SCAN", "program": "dft", "known_error": "These runs use's own PAW data, which differ from the ground state's."}, "notes": ["The gradients are for atoms at rest. Vzz is the tensor's principal value of largest size. A coupling is the size of eQVzz/h, for the isotope's tabulated quadrupole moment Q (Stone, IAEA, INDC(NDS)-0833, 2021). A site's number counts its element's sites in the structure's order.", "Spin–orbit coupling is left out, which can move the gradients at and beside Pt. In our tests it moved some heavy elements' by next to nothing, and Bi's in Bi₂Se₃ by over half.", "We haven't compared a gradient at Pt with measurement, so the known error doesn't cover it."], "caution": "Some of these results are doubtful; see the notes after them.", "structure": {"cell": {"a": 16.303, "b": 8.21, "c": 8.217}, "sites": [["Sr", "4a", 0, 0, 0], ["Sr", "16g", 0.1282, 0.1709, 0.3315], ["Pt", "8f", 0, 0.1218, 0.6225], ["Ag", "8d", 0.2076, 0, 0]], "relaxed_in": "r²SCAN", "starting_structure": "a calculated one from the Alexandria database"}, "values": {"sites": {"Sr1": {"Vzz_1e21_V_per_m2": 4.06, "asymmetry": 0.08, "isotope": "87Sr", "quadrupole_coupling_size_MHz": 30.0, "highest_NQR_line_MHz": 4.99}, "Sr2": {"Vzz_1e21_V_per_m2": 1.74, "asymmetry": 0.32, "isotope": "87Sr", "quadrupole_coupling_size_MHz": 12.8, "highest_NQR_line_MHz": 2.12}, "Pt": {"Vzz_1e21_V_per_m2": -16.2, "asymmetry": 0.14, "Vzz_axis": "towards a neighbouring Pt"}, "Ag": {"Vzz_1e21_V_per_m2": 1.42, "asymmetry": 0.9}}}, "ground_state": {"method": "r²SCAN", "program": "dft", "energy_above_hull_meV_per_atom": 38, "magnetic_order": "none"}, "notes_on_the_results": {"notes": ["Among the atoms of Pt, Vzz lies along 2 different directions.", "By Löwdin's projections in the DFT code, Pt's d orbitals hold 9.22 electrons, and dxy + dx²−y² − (dxz + dyz)/2 − dz² is +0.03, with z along the axis of Vzz. These counts move charge from anions to cations, so they compare only between sites with like neighbours, and to about 0.03 electron. A positive imbalance makes Vzz more positive, but uneven p orbitals, which aren't counted, often outweigh it.", "The gradient at Pt is what is left of large parts that cancel.", "At Sr1, Sr2 and Ag, a coarser mesh of k-points may change the gradient by up to a quarter, or by 0.04 × 10²¹ V/m² where it is small.", "Where the asymmetry is near 1, Vzz's sign and axis say little."]}, "run_times": {"this_property": ["r²SCAN single point with electric field gradients (18 atoms, 360 k-points): 4.2 min on 4 vCPUs (Intel Xeon).", "r²SCAN single point with electric field gradients on a coarser k-mesh as a check (18 atoms, 162 k-points): 2.1 min on 4 vCPUs (Intel Xeon).", "r²SCAN single point (18 atoms, 162 k-points): 51 s on 16 vCPUs (Intel Xeon).", "Together these used 39 vCPU-minutes."]}}